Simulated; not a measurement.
{"formula": "HfFeIn5", "space_group": "P4/mmm", "property": "Bader charges", "method": {"name": "r²SCAN, with Bader's analysis of the density", "program": "our DFT code", "known_error": "In our tests on over 100 crystals, our DFT code's and VASP's mean charges of an element differed by 0.01 e in the median, and by about 0.3 e at most, in perchlorates, where our DFT code's match a calculation with all the electrons."}, "notes": ["Sites are numbered by element in the order of the structure's list, and are given only where an element's atoms differ by 0.05 e or more.", "A Bader charge is not an oxidation state: in a salt it's usually smaller, and in an alloy it also counts how the atoms share the space.", "Our own script averages the atoms' charges, and gives any maximum of the density on a bond between two like atoms of a non-metal or metalloid to those atoms.", "Electrons between the atoms, as in an electride, count as an atom's unless the density has a maximum there.", "The values leave out spin–orbit coupling.", "The remaining notes are on the crystal's structure and ground state.", "r²SCAN puts the magnetic metals Cr, Fe and Co too low in energy beside many of their compounds, so one that has been made can seem unstable, most of all where that element is among its competing phases.", "r²SCAN can give a metal moments that are too large, or that the real one lacks, and can choose the wrong order."], "structure": {"cell": {"a": 4.501, "c": 7.375}, "sites": [["Hf", "1a", 0, 0, 0], ["Fe", "1b", 0, 0, 0.5], ["In", "1c", 0.5, 0.5, 0], ["In", "4i", 0, 0.5, 0.2971]], "relaxed_in": "r²SCAN", "starting_structure": "a guess, made by putting other elements into a known structure and scaling its cell"}, "values": {"mean_charges_e": {"Hf": 1.18, "Fe": -0.07, "In": -0.22}, "charges_of_unlike_sites_e": {"In1": -0.41, "In2": -0.17}, "mean_basin_volumes_Å3": {"Hf": 17.9, "Fe": 14.8, "In": 23.4}}, "ground_state": {"method": "r²SCAN", "program": "our DFT code", "energy_above_hull_meV_per_atom": 100, "magnetic_order": "antiferromagnetic"}, "run_times": {"this_property": ["Our DFT code, r²SCAN single point with Bader charges (14 atoms, 288 k-points, spin-polarised): 32 s on 16 vCPUs (AMD EPYC)."]}}